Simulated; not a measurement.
{"formula": "Rb2KWCl8", "space_group": "P-1", "property": "relaxed structure and formation energy", "method": {"name": "r²SCAN+U+rVV10 (U = 3 eV on W)", "program": "dft", "known_error": "On oxides and halides with a U in our tests, it missed measured formation enthalpies by 0.03 eV per atom and volumes by 2% on average. Its competing phases and elements may have used any of our builds. Put on one zero, their energies agreed within 0.13 meV per atom in nine of ten, but about one magnetic run in fifty ended in another state."}, "notes": ["A learned potential took the relaxation's first steps, and DFT finished it. No distortion of lower symmetry was looked for, except any that an order of spins or orbitals brings, so the crystal may be unstable against one.", "The values with spin–orbit coupling rest on a further run, with no atom moved and the spins started along c. All the others leave it out.", "The hull is built from a list of measured and predicted phases of these elements, in the same method. Most of those were relaxed by a learned potential and then loosely by DFT, which in a few left the potential's cell as it was.", "The energies of the metals with a U, and of O₂, F₂ and Cl₂, each have a shift that is fitted to measured formation enthalpies.", "A label such as Cl1 counts that element's sites, in the structure's order.", "The formation energy is relative to bcc Rb, bcc K, W's fitted energy and Cl₂'s fitted energy.", "Our list of phases has no other structure of this formula, so none was compared.", "The formation energy isn't corrected for spin–orbit coupling.", "The magnetic orders were compared without spin–orbit coupling, which is strong on W, and can change which is lowest.", "r²SCAN+U+rVV10 can choose the wrong magnetic order, or give one to a crystal that really has none.", "A U can give moments to a compound with one d electron that really has none, as it does the metal SrVO₃, and VO₂, whose ions really pair."], "caution": "Some of these results are doubtful; see the notes after them.", "structure": {"cell": {"a": 5.579, "b": 6.971, "c": 9.312, "alpha": 84.84, "beta": 86.82, "gamma": 83.7}, "sites": [["Rb", "2i", 0.2411, 0.4828, 0.2196], ["K", "1a", 0, 0, 0], ["W", "1b", 0, 0, 0.5], ["Cl", "2i", 0.1937, 0.2582, 0.5532], ["Cl", "2i", 0.2399, 0.7895, 0.6613], ["Cl", "2i", 0.2805, 0.3295, 0.9125], ["Cl", "2i", 0.278, 0.9454, 0.3032]], "relaxed_in": "r²SCAN+U+rVV10 (U = 3 eV on W)", "before_relaxation": {"source": "a calculated one from the Alexandria database", "space_group": "P-1", "cell": {"a": 5.703, "b": 7.803, "c": 9.33, "alpha": 83.13, "beta": 84.33, "gamma": 86.9}, "sites": [["Rb", "2i", 0.2282, 0.5056, 0.2092], ["K", "1a", 0, 0, 0], ["W", "1b", 0, 0, 0.5], ["Cl", "2i", 0.2133, 0.2391, 0.529], ["Cl", "2i", 0.2136, 0.8271, 0.6715], ["Cl", "2i", 0.2647, 0.3257, 0.9195], ["Cl", "2i", 0.2775, 0.9286, 0.3104]]}}, "values": {"formation_energy_eV_per_atom": -1.57, "energy_above_hull_meV_per_atom": 83, "band_gap_eV": 1.12, "gap_is_direct": true, "least_direct_gap_eV": 1.12, "density_g_per_cm3": 3.14, "volume_Å3_per_atom": 29.84, "magnetic_order": "ferromagnetic", "kind_of_order_is_decided_in_this_method": false, "net_moment_μB_per_formula_unit": 1.0, "band_gap_with_spin_orbit_eV": 1.1, "dimensions_of_bonding": 3, "is_polar": false, "nearest_neighbours_Å": {"W–Cl": 2.3, "K–Cl": 2.95, "Rb–Cl": 3.13}, "neighbours": {"Rb": "9 Cl at 3.13 to 3.74 Å", "K": "6 Cl (2 at 2.95, 2 at 3.27 and 2 at 3.72 Å)", "W": "6 Cl (2 at 2.30, 2 at 2.36 and 2 at 2.37 Å) [WCl₆ octahedron]", "Cl1": "1 W at 2.30 Å and 2 Rb at 3.36 and 3.57 Å", "Cl2": "1 W at 2.37 Å, 2 Rb at 3.46 and 3.53 Å and 1 K at 3.72 Å", "Cl3": "1 K at 2.95 Å and 3 Rb (1 at 3.13, 1 at 3.23 and 1 at 3.31 Å)", "Cl4": "1 W at 2.36 Å, 1 K at 3.27 Å and 2 Rb at 3.42 and 3.74 Å"}, "lowest_mixture_of_other_formulas": [{"formula": "Rb2WCl6", "space_group": "Fm-3m", "share_of_atoms": 0.75, "formation_energy_eV_per_atom": -1.689, "structure_is_from": "the Materials Project"}, {"formula": "KCl3", "space_group": "Pnma", "share_of_atoms": 0.167, "formation_energy_eV_per_atom": -1.197, "structure_is_from": "our own calculations"}, {"formula": "KCl", "space_group": "Fm-3m", "share_of_atoms": 0.083, "formation_energy_eV_per_atom": -2.232, "structure_is_from": "the Materials Project"}], "energy_above_that_mixture_meV_per_atom": 83}, "notes_on_the_results": {"notes": ["The magnetic order is undecided, since the lowest states are too close to rank with confidence.", "Occupations of the d shells' natural orbitals, out of 1 for each spin, with U = 3 eV on W: W, majority 0.98, 0.47, 0.43, 0.34, 0.32 and minority 0.43, 0.42, 0.27, 0.26, 0.20.", "The electrons with a U may settle in several states, and this is the lowest that a search found in this cell.", "The band gap is direct, at Γ. Both edges of the gap belong to the majority spin. The conduction bands are as low at the zone-boundary point k = (0, 0, 0.5), to within 0.01 eV. Here k is in the reciprocal axes of the conventional cell.", "The gap in r²SCAN+U+rVV10 may be too narrow, but a U on Mo or W can also open a gap in a crystal that is really a metal."]}, "run_times": {"relaxation_and_ground_state": ["The learned potential PET-MAD, first guess at the structure, which DFT may not use (12 atoms): 12 s on 4 vCPUs (AMD EPYC).", "r²SCAN+U+rVV10 single point, 22 runs (spin-polarised): from 5 s (12 atoms, 24 k-points, light settings) to 48 s (24 atoms, 24 k-points, light settings) on 16 vCPUs, summing to 6.0 min.", "r²SCAN+U+rVV10 single point, 4 runs (12 atoms, 18 k-points, light settings): from 10 s to 25 s (spin-polarised) on 4 vCPUs (Intel Xeon), summing to 68 s.", "r²SCAN+U+rVV10 search for the lowest filling of the orbitals, 2 runs (12 atoms, 8 k-points, spin-polarised, light settings): 61 s to 9.0 min each on 4 vCPUs (Intel Xeon).", "r²SCAN+U+rVV10 relaxation, 2 runs (12 atoms, 24 k-points, spin-polarised): 15 s (2 steps) and 39 s (11 steps) on 16 vCPUs (Intel Xeon).", "r²SCAN+U+rVV10 single point with band energies, 3 runs (12 atoms, spin-polarised): from 5 s (18 k-points, bands at 13 k-points) to 43 s (112 k-points, bands at 112 k-points) on 16 vCPUs, summing to 84 s.", "r²SCAN+U+rVV10+SOC single point with band energies (12 atoms, 18 k-points, bands at 13 k-points): 31 s on 16 vCPUs (Intel Xeon).", "Together these used 3.1 vCPU-hours."]}}